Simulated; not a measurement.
{"formula": "SiC", "space_group": "F-43m", "property": "a dopant's or impurity's charge states, levels and formation energy", "of": {"defect": "Fe on Si's site"}, "series": ["Guests on Si's site in SiC (F-43m)", "Fe on Si's site in different crystals"], "results": {"r²SCAN": {"method": {"name": "r²SCAN supercell at one k-point, searched from several starting structures in PBEsol, corrected for its size, and set against HSE06's band edges, with the energies of the states that are stable or nearly so from a larger supercell of 144 atoms", "program": "VASP 6.6.1 for the supercells and the alignment of the band edges, and our DFT code for the host's permittivities, gap in HSE06 and competing phases, with our own scripts for the search, the relaxations and the size correction", "known_error": "As it's run here, against 45 measured levels of 3d metals on a site (19 in Si or Ge), this method was 0.21 eV off on average, or 17% of the gap (101% at worst), and mostly too high, where guessing mid-gap is 24% off. Any that it didn't find in the gap (8) count as at its edge. That missed our pass mark, since it often mistook the change from one guest to another. As it's run here, 30 levels of 3d metals were 0.19 eV from measured ones on average, or 22% of their mean depth, and mostly too high. Any that it didn't find in the gap (1) count as at its edge. The tests of the method as it's run here weren't blind: the calculation, and our rules for which values count, were refined after results on those cases had been seen, though nothing was fitted to them. With earlier builds and no larger supercell, a blind test passed our mark on 28 levels of Ti to Cu, nearly all in tetrahedral semiconductors, whose depths were 0.18 eV from measured ones on average (21% of the mean depth), though both in gaps of over 3.5 eV were 0.8 eV too high. Formation energies were checked only for 8 interstitial 3d metals in Si, and were 0.43 eV (16%) from measured ones on average, and mostly too low.", "formation_energies": "They are VASP's, all shifted by under 0.01 eV, which is our DFT code's difference from it on single points at a charge of 0, each with its own elements. That is because VASP's PAW files here are lighter."}, "values": {"host_band_gap_in_HSE06_eV": 2.23, "stable_charges": [2, 1, 0, -1], "transition_levels": [{"charges": "+2/+1", "above_valence_band_eV": 0.42, "below_conduction_band_eV": 1.81}, {"charges": "+1/0", "above_valence_band_eV": 1.01, "below_conduction_band_eV": 1.22}, {"charges": "0/-1", "above_valence_band_eV": 1.54, "below_conduction_band_eV": 0.69}], "formation_energy_with_fermi_level_at_valence_band_top_eV": {"+2": 1.83, "+1": 2.25, "0": 3.26, "-1": 4.8, "-2": 7.98}, "formation_energy_with_fermi_level_in_mid_gap_eV": 3.26, "growth_for_these_energies": {"favours_the_defect": "most", "chemical_potentials_from_elements_at_0_K_eV": {"Fe": -0.1, "Si": -0.59}, "in_equilibrium_with": ["elemental C", "solid Fe₃Si from our own calculations"]}, "unpaired_electrons": {"+2": 2, "+1": null, "0": null, "-1": 5}}, "bader_charges": {"method": "Bader's partition of r²SCAN's density in our DFT code, on VASP's structures and spins, in units of e. They are usually much smaller than formal charges.", "by_the_cell's_charge": {"+2": {"guest": 1.12, "atom_that_it_replaces": 2.89, "nearest_neighbours": [{"element": "C", "count": 4, "mean_charge": -2.18, "in_the_perfect_crystal": -2.89}]}, "+1": {"guest": 1.05, "atom_that_it_replaces": 2.89, "nearest_neighbours": [{"element": "C", "count": 4, "mean_charge": -2.28, "in_the_perfect_crystal": -2.89}]}, "0": {"guest": 0.99, "atom_that_it_replaces": 2.89, "nearest_neighbours": [{"element": "C", "count": 4, "mean_charge": -2.41, "in_the_perfect_crystal": -2.89}]}, "−1": {"guest": 1.2, "atom_that_it_replaces": 2.89, "nearest_neighbours": [{"element": "C", "count": 4, "mean_charge": -2.65, "in_the_perfect_crystal": -2.89}]}}}, "second_code": {"method": "Our DFT code repeated the stable states in r²SCAN as single points on VASP's structures and spins, with its own PAW files and its own energies of the elements. It then searched each for a lower electronic state, with the spin free and the atoms held. The structures, the band edges, any change in a larger supercell and any hydrogen-like estimate are taken from the first calculation, so those aren't checked.", "levels_above_valence_band": {"(+2/+1)": {"VASP_eV": 0.42, "dft_eV": 0.45, "difference_as_percent_of_the_gap": 1.6}, "(+1/0)": {"VASP_eV": 1.01, "dft_eV": 1.07, "difference_as_percent_of_the_gap": 2.5}, "(0/−1)": {"VASP_eV": 1.54, "dft_eV": 1.49, "difference_as_percent_of_the_gap": -2.0}}, "formation_energy_from_the_elements_in_mid_gap": {"VASP_eV": 3.76, "dft_eV": 3.76, "difference_as_percent": 0.0}, "search_by_charge": {"+2": "It found no state more than 0.05 eV lower.", "+1": "It found no state more than 0.05 eV lower.", "0": "It found no state more than 0.05 eV lower.", "−1": "It found no state more than 0.05 eV lower."}}, "g0w0": {"method": "Our DFT code ran G₀W₀ from r²SCAN, without spin–orbit coupling, on the host's own cell, with a k-mesh of 6×6×6, and on the defect's closed shells, with the supercell's 72 sites and one k-point. A closed shell's quasiparticle gives the level with the atoms held, and our own code corrects that for the cell's size, taking its charge as a point. VASP's energy of the relaxation that follows is added where an electron leaves, and subtracted where one arrives. A level that takes several electrons at once is the mean of its steps. These levels weren't converged in the cell's size or checked against measurements, and a d or f level can depend strongly on the functional from which G₀W₀ starts.", "host's_gap_eV": 2.59, "levels": {"(+1/0)": {"r²SCAN's_level_as_percent_of_HSE06's_gap": 45, "G₀W₀'s_level_above_its_valence_band_eV": 1.02, "as_percent_of_its_gap": 39, "steps": [{"from_charge": 0, "to_charge": 1, "G₀W₀'s_level_with_the_atoms_held_eV": 0.75, "r²SCAN's_relaxation_energy_eV": 0.2, "change_in_a_larger_supercell_eV": 0.07}]}}}}, "HSE06": {"method": {"name": "HSE06 supercell at one k-point, with the atoms relaxed from where r²SCAN left them after a search in PBEsol, and corrected for its size, with r²SCAN's changes of energy in a larger supercell of 144 atoms", "program": "Our DFT code, after the semilocal runs in VASP 6.6.1, with our own scripts for the search, the relaxations and the size correction", "known_error": "As it's run here, against 45 measured levels of 3d metals on a site (19 in Si or Ge), this method was 0.18 eV off on average, or 16% of the gap (101% at worst), where guessing mid-gap is 24% off. Any that it didn't find in the gap (7) count as at its edge. That missed our pass mark, since it often mistook the change from one guest to another. As it's run here, 30 levels of 3d metals were 0.18 eV from measured ones on average, or 21% of their mean depth. Any that it didn't find in the gap (5) count as at its edge. The tests of the method as it's run here weren't blind: the calculation, and our rules for which values count, were refined after results on those cases had been seen, though nothing was fitted to them."}, "values": {"host_band_gap_eV": 2.23, "stable_charges": [2, 1, 0, -1], "transition_levels": [{"charges": "+2/+1", "above_valence_band_eV": 0.1, "below_conduction_band_eV": 2.12}, {"charges": "+1/0", "above_valence_band_eV": 0.58, "below_conduction_band_eV": 1.65}, {"charges": "0/-1", "above_valence_band_eV": 1.01, "below_conduction_band_eV": 1.22}], "capture_of_a_carrier": {"charge_before": 0, "captures": "electron", "zero_phonon_line_eV": 1.22, "relaxation_energy_eV": 0.28, "mean_phonon_energy_meV": 87, "huang_rhys_factor": 3.2, "classical_barrier_to_nonradiative_capture_eV": 0.79, "emission_peak_if_radiative_eV": 0.94, "emission_width_at_300_K_eV": 0.38}}}, "DD-RSH-CAM": {"method": {"name": "DD-RSH-CAM supercell at one k-point, with the atoms relaxed from where r²SCAN left them after a search in PBEsol, and corrected for its size, with r²SCAN's changes of energy in a larger supercell of 144 atoms", "program": "Our DFT code, after the semilocal runs in VASP 6.6.1, with our own scripts for the search, the relaxations and the size correction", "known_error": "As it's run here, against 42 measured levels of 3d metals on a site (19 in Si or Ge), this method was 0.23 eV off on average, or 19% of the gap (89% at worst), where guessing mid-gap is 24% off. Any that it didn't find in the gap (7) count as at its edge. That missed our pass mark, since it often mistook the change from one guest to another. It gave no value for 3 more. As it's run here, 27 levels of 3d metals were 0.44 eV from measured ones on average, or 51% of their mean depth. We count that as a miss. Any that it didn't find in the gap (7) count as at its edge. It gave no value for 3 more, which may be the harder ones. The tests of the method as it's run here weren't blind: the calculation, and our rules for which values count, were refined after results on those cases had been seen, though nothing was fitted to them."}, "values": {"host_band_gap_eV": 2.44, "stable_charges": [2, 1, 0, -1], "transition_levels": [{"charges": "+2/+1", "above_valence_band_eV": 0.02, "below_conduction_band_eV": 2.43}, {"charges": "+1/0", "above_valence_band_eV": 0.5, "below_conduction_band_eV": 1.95}, {"charges": "0/-1", "above_valence_band_eV": 0.96, "below_conduction_band_eV": 1.48}], "capture_of_a_carrier": {"charge_before": 0, "captures": "electron", "zero_phonon_line_eV": 1.48, "relaxation_energy_eV": 0.26, "mean_phonon_energy_meV": 86, "huang_rhys_factor": 3.1, "classical_barrier_to_nonradiative_capture_eV": 1.42, "emission_peak_if_radiative_eV": 1.22, "emission_width_at_300_K_eV": 0.37}}}}, "formation_energy_from_the_elements_in_mid_gap": {"about": "The guest comes from its element at 0 K, and any atom that it replaces returns to its own, so no compound limits their chemical potentials. The Fermi level is in the middle of HSE06's gap, and each method has its own lowest charge there. The elements have r²SCAN's structures and magnetic orders in each method, but for weak moments and moves worth under 0.05 eV, and any change that r²SCAN found in a larger supercell is added in each. Unless it's noted otherwise, the r²SCAN and rev-vdW-DF2 values are VASP's, shifted by our DFT code's difference from it on single points in r²SCAN. The HSE06 value comes from the same code and supercells as its levels, with no dispersion forces. The rev-vdW-DF2 value comes from single points in VASP on r²SCAN's structures and spins, at each charge within 0.5 eV of the lowest in r²SCAN. HSE06's and rev-vdW-DF2's formation energies haven't been checked against measurements. The charge in mid-gap is 0 in r²SCAN, −1 in HSE06, 0 in rev-vdW-DF2. HSE06's value rests on elemental Fe, and a hybrid is poorly suited to a magnetic metal.", "r²SCAN": {"program": "VASP, shifted towards our DFT code", "charge": 0, "energy_eV": 3.76}, "HSE06": {"program": "our DFT code", "charge": -1, "energy_eV": 3.77, "by_charge_with_fermi_level_at_valence_band_top_eV": {"+2": 3.2, "+1": 3.3, "0": 3.88, "−1": 4.89}}, "rev-vdW-DF2": {"program": "VASP, shifted towards our DFT code", "charge": 0, "energy_eV": 3.4}, "agreement": {"on_the_sign": "they agree", "spread_eV": 0.37, "spread_as_percent_of_the_mean_size": 10}}, "explaining_quantities": {"about": "These are for the first supercell, and the charges that came out stable, except those whose energy is only an estimate. Each functional relaxes from the last one's structure, and stops once it's predicted to gain under 8 meV more (16 in r²SCAN, after its first step), so distances may be a few hundredths of an Å off its own minimum, or still the last one's. One k-point can split bonds that should be equal, by as much as 6% for a soft centre in a narrow gap, and so a splitting of that size doesn't show a real distortion. A guest's move off its site may be false too. Orbitals are Kohn–Sham ones at the supercell's one k-point, which misses the band edges, and count from that functional's own valence-band top with no correction for the cell's charge, so they aren't transition levels. The nearest atoms needn't all be bonded.", "host_band_edges_on_r²SCAN's_structure_with_the_mean_potentials_aligned": {"r²SCAN": {"valence_band_top_eV": 0.0, "conduction_band_bottom_eV": 1.72}, "HSE06": {"valence_band_top_eV": -0.49, "conduction_band_bottom_eV": 1.74}}, "host_static_permittivity_in_r²SCAN_principal_values": [9.9, 9.9, 9.9], "r²SCAN": {"moments_and_shares": "within VASP's atomic spheres", "nearest_atoms_of_the_replaced_atom_Å": {"C": [1.89, 1.89, 1.89, 1.89]}, "by_charge": {"+2": {"nearest_atoms_Å": {"C": [1.88, 1.88, 1.88, 1.89]}, "guest_off_its_site_Å": 0.01, "largest_move_of_a_host_atom_Å": 0.05, "the_cell's_moment_μB": 2, "moment_on_the_guest_μB": 2.03, "highest_filled_orbital": {"eV": -0.36, "percent_on_the_guest": 6}, "lowest_empty_orbital": {"eV": 0.61, "percent_on_the_guest": 81}}, "+1": {"is_settled": false, "nearest_atoms_Å": {"C": [1.89, 1.89, 1.89, 1.89]}, "guest_off_its_site_Å": 0.01, "largest_move_of_a_host_atom_Å": 0.04, "the_cell's_moment_μB": 1, "moment_on_the_guest_μB": 1.13, "highest_filled_orbital": {"eV": 0.22, "percent_on_the_guest": 75}, "lowest_empty_orbital": {"eV": 0.92, "percent_on_the_guest": 84}}, "0": {"is_settled": false, "nearest_atoms_Å": {"C": [1.9, 1.9, 1.9, 1.9]}, "guest_off_its_site_Å": 0.0, "largest_move_of_a_host_atom_Å": 0.02, "the_cell's_moment_μB": 0, "highest_filled_orbital": {"eV": 0.5, "percent_on_the_guest": 79}, "lowest_empty_orbital": {"eV": 2.0, "percent_on_the_guest": 60}}, "-1": {"nearest_atoms_Å": {"C": [2.0, 2.0, 2.0, 2.01]}, "guest_off_its_site_Å": 0.0, "largest_move_of_a_host_atom_Å": 0.12, "the_cell's_moment_μB": 5, "moment_on_the_guest_μB": 3.63, "highest_filled_orbital": {"eV": 0.71, "percent_on_the_guest": 34}, "lowest_empty_orbital": {"eV": 2.21, "percent_on_the_guest": 69}}}}, "HSE06": {"moments_and_shares": "Hirshfeld's and Voronoi's, in our DFT code", "nearest_atoms_of_the_replaced_atom_Å": {"C": [1.89, 1.89, 1.89, 1.89]}, "by_charge": {"+2": {"nearest_atoms_Å": {"C": [1.89, 1.89, 1.89, 1.9]}, "guest_off_its_site_Å": 0.01, "largest_move_of_a_host_atom_Å": 0.05, "the_cell's_moment_μB": 2, "moment_on_the_guest_μB": 2.57, "highest_filled_orbital": {"eV": -0.37, "percent_on_the_guest": 2}, "lowest_empty_orbital": {"eV": 1.08, "percent_on_the_guest": 22}}, "+1": {"nearest_atoms_Å": {"C": [1.93, 1.93, 1.95, 1.95]}, "guest_off_its_site_Å": 0.01, "largest_move_of_a_host_atom_Å": 0.07, "the_cell's_moment_μB": 3, "moment_on_the_guest_μB": 3.1, "highest_filled_orbital": {"eV": 0.15, "percent_on_the_guest": 16}, "lowest_empty_orbital": {"eV": 1.15, "percent_on_the_guest": 19}}, "0": {"nearest_atoms_Å": {"C": [1.98, 1.97, 1.98, 1.98]}, "guest_off_its_site_Å": 0.01, "largest_move_of_a_host_atom_Å": 0.1, "the_cell's_moment_μB": 4, "moment_on_the_guest_μB": 3.51, "highest_filled_orbital": {"eV": 0.33, "percent_on_the_guest": 15}, "lowest_empty_orbital": {"eV": 1.22, "percent_on_the_guest": 17}}, "-1": {"no_atom_moved_in_this_functional": true, "nearest_atoms_Å": {"C": [2.0, 2.0, 2.0, 2.01]}, "guest_off_its_site_Å": 0.0, "largest_move_of_a_host_atom_Å": 0.12, "the_cell's_moment_μB": 5, "moment_on_the_guest_μB": 3.84, "highest_filled_orbital": {"eV": 0.51, "percent_on_the_guest": 13}, "lowest_empty_orbital": {"eV": 2.85, "percent_on_the_guest": 17}}}}, "DD-RSH-CAM": {"moments_and_shares": "Hirshfeld's and Voronoi's, in our DFT code", "nearest_atoms_of_the_replaced_atom_Å": {"C": [1.89, 1.89, 1.89, 1.89]}, "by_charge": {"+2": {"nearest_atoms_Å": {"C": [1.99, 1.99, 1.99, 1.99]}, "guest_off_its_site_Å": 0.01, "largest_move_of_a_host_atom_Å": 0.11, "the_cell's_moment_μB": 2, "moment_on_the_guest_μB": 3.64, "highest_filled_orbital": {"eV": -0.35, "percent_on_the_guest": 2}, "lowest_empty_orbital": {"eV": 0.99, "percent_on_the_guest": 11}}, "+1": {"nearest_atoms_Å": {"C": [1.95, 2.0, 2.01, 2.01]}, "guest_off_its_site_Å": 0.03, "largest_move_of_a_host_atom_Å": 0.12, "the_cell's_moment_μB": 3, "moment_on_the_guest_μB": 3.81, "highest_filled_orbital": {"eV": -0.03, "percent_on_the_guest": 10}, "lowest_empty_orbital": {"eV": 1.14, "percent_on_the_guest": 10}}, "0": {"nearest_atoms_Å": {"C": [1.99, 1.99, 2.0, 2.04]}, "guest_off_its_site_Å": 0.01, "largest_move_of_a_host_atom_Å": 0.15, "the_cell's_moment_μB": 4, "moment_on_the_guest_μB": 3.99, "highest_filled_orbital": {"eV": 0.14, "percent_on_the_guest": 9}, "lowest_empty_orbital": {"eV": 1.3, "percent_on_the_guest": 10}}, "-1": {"nearest_atoms_Å": {"C": [2.02, 2.02, 2.02, 2.02]}, "guest_off_its_site_Å": 0.0, "largest_move_of_a_host_atom_Å": 0.13, "the_cell's_moment_μB": 5, "moment_on_the_guest_μB": 4.16, "highest_filled_orbital": {"eV": 0.33, "percent_on_the_guest": 7}, "lowest_empty_orbital": {"eV": 3.16, "percent_on_the_guest": 9}}}}}, "structure": {"host": {"relaxed_in": "r²SCAN", "relaxed_by": "our DFT code", "cell": {"a": 4.357}, "sites": [["Si", "4a", 0, 0, 0], ["C", "4c", 0.25, 0.25, 0.25]], "starting_structure": "a measured one from the Crystallography Open Database"}, "defect_in_r²SCAN": {"supercell_vectors_Å": [[0.0, -4.357, 8.713], [8.713, 0.0, 4.357], [-4.357, 8.713, 0.0]], "the_16_nearest_atoms_from_the_guest_by_charge_Å": {"+2": [["C", -1.08, -1.09, 1.08], ["C", 1.08, -1.1, -1.08], ["C", -1.09, 1.07, -1.09], ["C", 1.09, 1.08, 1.09], ["Si", 2.19, 2.18, -0.04], ["Si", -0.04, 2.18, 2.2], ["Si", -2.2, 2.18, 0.04], ["Si", 0.03, 2.19, -2.19], ["Si", 2.19, 0.03, -2.19], ["Si", 2.2, -0.05, 2.2], ["Si", -2.2, 0.03, 2.19], ["Si", -2.2, -0.05, -2.2], ["Si", 2.19, -2.21, 0.04], ["Si", 0.04, -2.21, 2.2], ["Si", -2.2, -2.21, -0.04], ["Si", -0.05, -2.21, -2.2]], "+1, not settled": [["C", -1.08, -1.11, 1.08], ["C", 1.07, -1.11, -1.08], ["C", -1.08, 1.1, -1.08], ["C", 1.08, 1.11, 1.08], ["Si", 2.18, 0.01, -2.17], ["Si", 2.18, -0.02, 2.17], ["Si", -2.18, 0.01, 2.17], ["Si", -2.18, -0.02, -2.18], ["Si", -0.03, 2.18, 2.19], ["Si", 2.19, 2.18, -0.03], ["Si", -2.2, 2.18, 0.03], ["Si", 0.03, 2.19, -2.2], ["Si", 2.19, -2.2, 0.03], ["Si", 0.03, -2.2, 2.19], ["Si", -2.2, -2.2, -0.03], ["Si", -0.03, -2.2, -2.2]], "0, not settled": [["C", 1.09, -1.1, -1.1], ["C", -1.1, -1.1, 1.1], ["C", -1.1, 1.1, -1.1], ["C", 1.1, 1.1, 1.1], ["Si", -0.01, 2.18, 2.18], ["Si", 2.18, 2.18, -0.01], ["Si", 2.18, 0.01, -2.18], ["Si", -2.18, 0.01, 2.18], ["Si", 2.18, -0.01, 2.18], ["Si", -2.18, 2.18, 0.01], ["Si", 0.01, 2.18, -2.18], ["Si", 2.18, -2.18, 0.01], ["Si", 0.01, -2.18, 2.18], ["Si", -2.18, -0.01, -2.18], ["Si", -2.18, -2.18, -0.01], ["Si", -0.01, -2.18, -2.18]], "-1": [["C", 1.16, 1.16, 1.16], ["C", -1.16, -1.16, 1.16], ["C", 1.16, -1.16, -1.16], ["C", -1.16, 1.16, -1.16], ["Si", -2.18, -0.01, 2.18], ["Si", 2.18, -0.02, -2.18], ["Si", 0.01, 2.18, 2.18], ["Si", 2.18, 2.18, 0.01], ["Si", 2.18, 0.01, 2.18], ["Si", -2.18, 2.18, -0.01], ["Si", -0.01, 2.18, -2.18], ["Si", 0.01, -2.18, -2.18], ["Si", -2.18, -2.18, 0.01], ["Si", -0.01, -2.18, 2.18], ["Si", -2.18, 0.01, -2.18], ["Si", 2.18, -2.18, -0.01]]}}}, "notes": {"on all the methods": ["Charges from +2 to −4 were calculated, in a supercell of 72 atoms whose images lie 9.7 Å apart. There, at one mean-value k-point, away from Γ, VASP relaxed 49 defect structures with PBEsol, and then, with r²SCAN, the best at each charge that the defect held. A relaxation stops, often at its first step in the second functional, once it is predicted to gain under 4 meV more in the first or 8 meV in the second (16 after its first step), and that gain is counted. One that runs out of steps may have up to 50 meV left. The size correction (after Kumagai and Oba) uses a static permittivity of 9.9. Of the structures in PBEsol, 16 began from random distortions, at charges of +2, +1, 0 and −1. Where PBEsol left other forms near the best there, the lowest few were relaxed in r²SCAN too. That stage found no clearly lower state that is counted.", "Only the nearest neighbours are listed, so longer bonds may be left out.", "Every value leaves out spin–orbit coupling, which in r²SCAN hardly changes the host's gap.", "The host was relaxed with its symmetry kept. On a coarser k-mesh that both codes took, VASP's gap with the supercell's PAW files differs from our DFT code's in HSE06 by +0.004 eV (+0.2%), and in DD-RSH-CAM by +0.025 eV (+1.0%).", "DD-RSH-CAM's share of exact exchange comes from the electronic permittivity in r²SCAN, and wasn't made self-consistent. Fitted to the screening in the random-phase approximation on r²SCAN's bands, its inverse range is 1.45 Å⁻¹.", "The search can still miss a lower structure. In 91 settled defects of a random sample, twelve further random starting structures at each charge that they held lowered the least energy at some Fermi level by over 0.1 eV in 11, in r²SCAN's first supercell. The median of those falls was 0.4 eV (17% of the gap), and the largest 1.9 eV. Counting unstable charges too, 27 of 424 states fell by over 0.1 eV. This record's values include no such further random structures.", "To scale any error here, 0.1 eV is 4.5% of this crystal's gap in HSE06. The tests and other runs of ours that the methods' notes cite mostly used earlier builds of the programs."], "on r²SCAN": ["At a charge of 0, HSE06's search found another spin lower, by up to 0.48 eV. That may not have been run or counted in r²SCAN, so its energy there may be too high, and a level wrong or missing.", "Aligned by the mean electrostatic potential, HSE06's valence-band top lies 0.49 eV below r²SCAN's, and its conduction-band bottom 0.01 eV above r²SCAN's, whose gap is 1.72 eV with the supercell's settings. Unless it is said below, a deep level stays put while those edges move, so its depth changes by that edge's shift.", "With r²SCAN, VASP also relaxed the states that are stable or nearly so in a larger supercell, of 144 atoms whose images lie 12.7 Å apart, and corrected them likewise. That changed their energies by −0.17 eV at +2, −0.08 eV at +1, −0.01 eV at 0 and −0.02 eV at −1. The results include those changes, while the structures and the relaxation that follows a capture are the first cell's. Any other charge takes the change of the nearest one that was repeated. Counting from the valence-band top, the first cell alone gave (+2/+1) at 0.33 eV; (+1/0) at 0.94 eV; (0/−1) at 1.54 eV.", "At a charge of −1, with five unpaired electrons and 86% of the atoms' spin on one Fe, it has 4 C at 2.00 Å, where Si had 4 C at 1.89 Å. At a charge of 0, it has 4 C at 1.90 Å, where Si had 4 C at 1.89 Å. At a charge of +1, with one unpaired electron and 82% of the atoms' spin on one Fe, it has 4 C at 1.89 Å, where Si had 4 C at 1.89 Å. At a charge of +2, with two unpaired electrons and 84% of the atoms' spin on one Fe, it has 4 C at 1.88 Å, where Si had 4 C at 1.89 Å.", "The atoms then move, by 0.5 amu^½ Å in mass-weighted distance, and give 0.24 eV to phonons, so the emission peaks at 0.98 eV. Of that relaxation, 0.11 eV is the correction for the cell's size, mostly for the ions' polarisation beyond it. The motion and its forces are only those within the cell. By the forces that set off that motion, the phonons' mean energy is 83 meV, and so the Huang–Rhys factor is 2.9. That makes the band 0.33 eV wide at half its height in the cold, and 0.34 eV at 300 K. The two states' parabolas cross 1.0 eV up, which is the classical barrier to capture without light. Any error in HSE06's gap passes into these energies. Stiff modes rule the phonons' mean energy, so the Huang–Rhys factor is a lower bound. This isn't the light of a transition within Fe's own d or f shells, which wasn't calculated. In our tests of an earlier version of this method in GaN, emission peaks were 0.15 to 0.9 eV too low, or 4 to 26% of its gap.", "Where Fe has a partly filled d or f shell, its levels are less sure, since r²SCAN misplaces such a shell. The spin isn't settled, since in the first supercell, with three unpaired electrons the charge of +1 lies only about 0.14 eV higher than with one; and with four unpaired electrons the charge of 0 lies only about 0.13 eV higher than with none.", "With the Fermi level at the valence-band top, the formation energy is 11.71 eV at a charge of −3 and 15.84 eV at −4. By these runs those charges are never stable, and in a larger cell the defect may not keep them.", "The level (+2/+1) lies inside r²SCAN's own valence band, and would leave the gap if it moved with that edge to HSE06's.", "The chemical potentials rest on energies at 0 K in r²SCAN, by our DFT code, of the elements, the host and any competing phases, each relaxed within its symmetry and searched for lower magnetic states in small cells. Those phases were picked from lists of known and predicted crystals by earlier calculations and learned potentials' estimates, so one may have been missed. Unmeasured cells that seem to be only the host with a little of the guest weren't counted."], "on HSE06": ["Our DFT code then relaxed the perfect cell and ten of the defect's structures in HSE06, on the same lattice. The perfect cell's atoms hardly moved. The valence-band top is the perfect cell's highest level, moved by HSE06's step from its k-point to the true top, and the gap of 2.2 eV is HSE06's by our DFT code.", "At each structure's end our DFT code searched for a lower electronic state, with the net spin free. The atoms were held in that search, so it can miss a state that is lower only once they have moved. At a charge of 0 the state that counts is that search's, with four unpaired electrons, and lies 0.48 eV below the state with two unpaired electrons from which the search began, which is part of its gain on relaxing. At a charge of −4 it found a state 0.11 eV lower, with a net moment of 4.0 μB, which isn't counted, since a carrier is in a band or a wide orbital there, which gains too much by exchange with itself in so small a cell.", "With r²SCAN, VASP also relaxed the states that are stable or nearly so in a larger supercell, of 144 atoms whose images lie 12.7 Å apart, and corrected them likewise. That changed their energies by −0.17 eV at +2, −0.08 eV at +1, −0.01 eV at 0 and −0.02 eV at −1. HSE06 wasn't run in that cell, and its energies at those charges are given the same changes. Any other charge takes the change of the nearest one that was repeated.", "At a charge of −1, with five unpaired electrons and 77% of the atoms' spin on one Fe, it has 4 C at 2.00 Å, where Si had 4 C at 1.89 Å. At a charge of 0, with four unpaired electrons and 80% of the atoms' spin on one Fe, it has 4 C at 1.98 Å, where Si had 4 C at 1.89 Å. At a charge of +1, with three unpaired electrons and 83% of the atoms' spin on one Fe, it has 4 C at 1.94 Å, where Si had 4 C at 1.89 Å. At a charge of +2, with two unpaired electrons and 79% of the atoms' spin on one Fe, it has 4 C at 1.89 Å, where Si had 4 C at 1.89 Å.", "In HSE06 some of the charge is in a band at a charge of −3, so that state is left out.", "The defect's own relaxation in HSE06 gained 0.01 eV at +2, 0.01 eV at +1, 0.51 eV at 0, 0.00 eV at −1, 0.03 eV at −2 and 0.01 eV at −4.", "The atoms then move, by 0.6 amu^½ Å in mass-weighted distance, and give 0.28 eV to phonons, so the emission peaks at 0.94 eV. Of that relaxation, 0.11 eV is the correction for the cell's size, mostly for the ions' polarisation beyond it. The motion and its forces are only those within the cell. By the forces that set off that motion, the phonons' mean energy is 87 meV, and so the Huang–Rhys factor is 3.2. That makes the band 0.37 eV wide at half its height in the cold, and 0.38 eV at 300 K. The two states' parabolas cross 0.79 eV up, which is the classical barrier to capture without light. Any error in HSE06's gap passes into these energies. Stiff modes rule the phonons' mean energy, so the Huang–Rhys factor is a lower bound. This isn't the light of a transition within Fe's own d or f shells, which wasn't calculated. This hybrid's light, as it's calculated here, wasn't checked against measurement.", "Where Fe has a partly filled d or f shell, its levels are less sure, since its starting structures and spins come from semilocal functionals, and a hybrid too can misplace such a shell. That near the valence-band top, and at so high a charge, (+2/+1) may not lie in the gap at all, given the error of the correction for the cell's size."], "on DD-RSH-CAM": ["Our DFT code then relaxed the perfect cell and ten of the defect's structures in DD-RSH-CAM, on the same lattice. The perfect cell's atoms hardly moved. The valence-band top is the perfect cell's highest level, moved by DD-RSH-CAM's step from its k-point to the true top, and the gap of 2.4 eV is DD-RSH-CAM's by our DFT code. DD-RSH-CAM's share of exact exchange falls from 100% at short range to 15% at long range, which is the inverse of the crystal's electronic permittivity, and is half way between at 0.3 Å.", "At each structure's end our DFT code searched for a lower electronic state, with the net spin free. The atoms were held in that search, so it can miss a state that is lower only once they have moved. At a charge of +1 the state that counts is that search's, with three unpaired electrons, and lies 0.65 eV below the state with one unpaired electron from which the search began, which is part of its gain on relaxing. At a charge of 0 the state that counts is that search's, with four unpaired electrons, and lies 1.97 eV below the state with no net spin from which the search began, which is part of its gain on relaxing. At a charge of −4 it found a state 0.05 eV lower, with a net moment of 4.0 μB, which isn't counted, since a carrier is in a band or a wide orbital there, which gains too much by exchange with itself in so small a cell.", "With r²SCAN, VASP also relaxed the states that are stable or nearly so in a larger supercell, of 144 atoms whose images lie 12.7 Å apart, and corrected them likewise. That changed their energies by −0.17 eV at +2, −0.08 eV at +1, −0.01 eV at 0 and −0.02 eV at −1. DD-RSH-CAM wasn't run in that cell, and its energies at those charges are given the same changes. Any other charge takes the change of the nearest one that was repeated.", "As the Fermi level rises through the gap, the defect's charge goes from +2 to +1, then 0, then −1. (+2/+1) lies 0.02 eV above the valence-band top and 2.43 eV below the conduction-band bottom. (+1/0) lies 0.50 eV above the valence-band top and 1.95 eV below the conduction-band bottom. (0/−1) lies 0.96 eV above the valence-band top and 1.48 eV below the conduction-band bottom.", "At a charge of −1, with five unpaired electrons and 83% of the atoms' spin on one Fe, it has 4 C at 2.02 Å, where Si had 4 C at 1.89 Å. At a charge of 0, with four unpaired electrons and 83% of the atoms' spin on one Fe, it has 4 C at 1.99 to 2.04 Å, where Si had 4 C at 1.89 Å. At a charge of +1, with three unpaired electrons and 77% of the atoms' spin on one Fe, it has 4 C at 1.95 to 2.01 Å, where Si had 4 C at 1.89 Å. At a charge of +2, with two unpaired electrons and 69% of the atoms' spin on one Fe, it has 4 C at 1.99 Å, where Si had 4 C at 1.89 Å.", "In DD-RSH-CAM some of the charge is in a band at a charge of −3, so that state is left out.", "The defect's own relaxation in DD-RSH-CAM gained 0.34 eV at +2, 1.04 eV at +1, 1.98 eV at 0, 0.01 eV at −1, 0.08 eV at −2 and 0.04 eV at −4.", "At a charge of 0 the defect can capture an electron from the conduction-band bottom, which frees 1.48 eV. Of that relaxation, 0.10 eV is the correction for the cell's size, mostly for the ions' polarisation beyond it. The motion and its forces are only those within the cell. By the forces that set off that motion, the phonons' mean energy is 86 meV, and so the Huang–Rhys factor is 3.1. That makes the band 0.35 eV wide at half its height in the cold, and 0.37 eV at 300 K. The two states' parabolas cross 1.4 eV up, which is the classical barrier to capture without light. Any error in DD-RSH-CAM's gap passes into these energies. Stiff modes rule the phonons' mean energy, so the Huang–Rhys factor is a lower bound. This isn't the light of a transition within Fe's own d or f shells, which wasn't calculated. This hybrid's light, as it's calculated here, wasn't checked against measurement.", "Where Fe has a partly filled d or f shell, its levels are less sure, since its starting structures and spins come from semilocal functionals, and a hybrid too can misplace such a shell. That near the valence-band top, and at so high a charge, (+2/+1) may not lie in the gap at all, given the error of the correction for the cell's size."]}, "run_times": ["HSE06 single point, with a search for lower states, in our DFT code (72 atoms): 85 s on 8 vCPUs (AMD EPYC).", "HSE06 relaxation, with a search for lower states, in our DFT code (72 atoms): 34 s on 8 vCPUs (AMD EPYC).", "HSE06 band edges of the host in our DFT code (2 atoms): 5 s on 16 vCPUs (AMD EPYC).", "HSE06 relaxation, with a search for lower states, in our DFT code, 10 runs (72 atoms): 18 to 54 s each on one H200.", "DD-RSH-CAM single point, with a search for lower states, in our DFT code (72 atoms): 107 s on 8 vCPUs (AMD EPYC).", "DD-RSH-CAM relaxation, with a search for lower states, in our DFT code (72 atoms): 48 s on 8 vCPUs (AMD EPYC).", "DD-RSH-CAM band edges of the host in our DFT code (2 atoms): 7 s on 16 vCPUs (AMD EPYC).", "DD-RSH-CAM relaxation, with a search for lower states, in our DFT code, 10 runs (72 atoms): 23 to 74 s each on one H200.", "HSE06 single point, with a search for lower states, in our DFT code (72 atoms): 11 s on one H200.", "DD-RSH-CAM single point, with a search for lower states, in our DFT code (72 atoms): 24 s on one H200.", "HSE06 single point of a reference in our DFT code, 2 runs (1 to 2 atoms): 7 to 43 s each on 8 vCPUs (AMD EPYC).", "r²SCAN single point, with a search for lower states, in our DFT code, 5 runs (72 atoms): 25 to 138 s each on 8 vCPUs (AMD EPYC, Intel Xeon).", "r²SCAN single point of a reference in our DFT code, 2 runs (1 to 2 atoms): 3 to 4 s each on 8 vCPUs (AMD EPYC).", "G₀W₀ of the host in our DFT code (2 atoms): 9 s on 16 vCPUs (Intel Xeon).", "G₀W₀ of a doped supercell in our DFT code (72 atoms): 23 s on 16 vCPUs (Intel Xeon)."]}